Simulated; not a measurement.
{"formula": "Na3BaSr2Bi3", "space_group": "Amm2", "property": "band gap", "method": {"name": "HSE06, without phonons or spin–orbit coupling, but for the values that name the coupling", "program": "dft", "known_error": "In our tests on 56 compounds of Tl, Pb or Bi, HSE06 without spin–orbit coupling missed the measured gap by 0.5 eV on average, and was usually too wide."}, "notes": ["The change that spin–orbit coupling makes to the gap is from HSE06 made self-consistent with it.", "The gap with the coupling is the one to compare with measurement.", "In our tests on 16 gaps under 4 eV, HSE06 with the coupling was 0.2 eV narrower than measured on average, and it can be 1 eV narrower in an ionic crystal.", "The remaining notes are on the crystal's structure and ground state.", "The ground state's two gaps alone don't show whether spin–orbit coupling has inverted the bands."], "caution": "Some of these results are doubtful; see the notes after them.", "values": {"band_gap_eV": 0.89, "gap_type": "direct", "valence_top_at": "Γ", "conduction_bottom_at": "Γ", "least_direct_gap_eV": 0.89, "band_gap_with_spin_orbit_eV": 0.38, "least_direct_gap_with_spin_orbit_eV": 0.38}, "structure": {"cell": {"a": 4.996, "b": 14.738, "c": 8.337}, "sites": [["Na", "2a", 0, 0, 0], ["Na", "4d", 0, 0.1205, 0.3601], ["Ba", "2b", 0.5, 0, 0.6648], ["Sr", "4e", 0.5, 0.2086, 0.0348], ["Bi", "2b", 0.5, 0, 0.2338], ["Bi", "4d", 0, 0.1712, 0.7437]], "relaxed_in": "r²SCAN+rVV10", "starting_structure": "a calculated one from the Open Quantum Materials Database"}, "ground_state": {"method": "r²SCAN+rVV10", "program": "dft", "energy_above_hull_meV_per_atom": 1, "band_gap_eV": 0.92, "band_gap_with_spin_orbit_eV": 0.48, "magnetic_order": "none"}, "notes_on_the_results": {"notes": ["In so narrow a gap the coupling may have inverted the bands, which this calculation doesn't check."]}, "run_times": {"this_property": ["HSE06 single point with band energies, 3 runs (9 atoms): from 12 s (12 k-points, bands at 2 k-points) to 25 s (32 k-points, bands at 1 k-point) on 16 vCPUs, summing to 53 s.", "HSE06+SOC single point (9 atoms, 32 k-points): 3.6 min on 16 vCPUs (Intel Xeon).", "Together these used 71 vCPU-minutes."]}}